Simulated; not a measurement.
{"formula": "MgTiAg2", "space_group": "Fm-3m", "property": "magnetic ground state among collinear orders", "method": {"name": "r²SCAN", "program": "dft", "known_error": "On metals with no moment on V to Ni or in an f shell in our tests, it told rightly whether a magnet has a net moment or is an antiferromagnet in 4 of 7, gave moments to 7 of 18 that have no magnetic order, and made weak magnets' moments several times too large. Its competing phases and elements may have used any of our builds. Put on one zero, their energies agreed within 0.13 meV per atom in nine of ten, but about one magnetic run in fifty ended in another state."}, "notes": ["The moments are spins alone, and a site's is that within a sphere whose radius is about 0.4 of its atom's shortest bond."], "caution": "Some of these results are doubtful; see the notes after them.", "structure": {"cell": {"a": 6.546}, "sites": [["Mg", "4a", 0, 0, 0], ["Ti", "4b", 0.5, 0.5, 0.5], ["Ag", "8c", 0.25, 0.25, 0.25]], "relaxed_in": "r²SCAN", "starting_structure": "a calculated one from the Alexandria database"}, "values": {"magnetic_order": "antiferromagnetic", "kind_of_order_is_decided_in_this_method": true, "net_moment_μB_per_formula_unit": 0.0, "site_moments_μB": {"Ti": [0.92, -0.92]}, "list_of_orders": [{"order": "the ground state's order (spins opposed in 2/3 of the Ti–Ti pairs at 4.61 Å)", "energy_meV_per_magnetic_atom": -24}, {"order": "spins opposed in half of the Ti–Ti pairs at 4.61 Å (0.5 μB on Ti)", "energy_meV_per_magnetic_atom": -1.5}, {"order": "no moments", "energy_meV_per_magnetic_atom": 0}]}, "ground_state": {"method": "r²SCAN", "program": "dft", "energy_above_hull_meV_per_atom": 117}, "notes_on_the_results": {"notes": ["By their coarse meshes of k-points, the list's energies can be several meV off.", "Spins are opposed in 2/3 of the Ti–Ti pairs at 4.63 Å and in none at 6.55 Å. The spins form alternating (100) layers, 3.3 Å apart. Only some starts reach its moments, and DFT often gives such a metal moments that the real one lacks, so this one's may not be real.", "This is the lowest state found from six collinear starts. The list's distances and energies, per Ti, are from rougher runs with fewer k-points, on the structure relaxed from parallel spins. With the two compared states relaxed and with the full k-points, this state lies 24 meV per Ti below the state without moments.", "In its magnetic order, a distortion strains the crystal by up to 0.5%, which is averaged out in the structure that is given."]}}